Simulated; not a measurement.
{"material": "amorphous SiO₂/largely crystalline HfO₂ with an oxide layer of 50% Na and 50% Zr", "family": "dipole layers between amorphous silica and largely crystalline hafnia", "design": {"dopant": "Zr", "codopant": "Na", "share": 50}, "added_cations_1e14_per_cm2": {"Na": 3.63, "Zr": 3.63}, "method": "Learned potentials made this structure. NEP89 quenched the two films, and PET-MAD relaxed them, and then, with every mass set to 25 u, melted the middle of the stack at 5000 K, held it at 3200 K for 4.5 ps, cooled it to 1400 K in 9 ps and then to 100 K, and relaxed it. r²SCAN at 500 eV (PAW, Γ point, dipole correction) then relaxed it for up to 12 steps, towards 0.12 eV/Å. Atoms tagged 0 stayed where the potentials put them, and those tagged 2 moved as one body. The undoped stacks' and crystalline oxides' values were calculated beforehand in the DFT code, with the same PAW files. A threshold shift is the vacuum step of a blank, which is the same stack with a layer of HfO₂, less this stack's.", "check_against_measurements": "This method missed its check: for six elements, differences between mean shifts were 0.32 V off, where 0.25 was allowed and predicting no change gives 0.44. That supports a large change's direction, and not its size. The other quantities are unchecked. No measured shift was compared for Na. No measured shift was compared for Zr.", "limits": "There is no silicon channel, gate metal or fixed charge, and the layer was put at the interface by hand. The potentials have no explicit long-range electrostatics. PET-MAD's energies favour large dipoles more than r²SCAN's do, so it probably exaggerates differences between layers. The slab's free faces can set its gap. The melt's height is fixed by an assumed volume for each oxide, which the added thickness mostly repeats.", "note": "This is one small glass. Its step scatters from glass to glass by 0.6 to 1.2 V, depending on the layer, so only the mean of many is a prediction. A state's shares are as the DFT code divides it among the atoms, and another division would give other shares.", "zero_of_the_shifts": "The blank only adds HfO₂ to HfO₂, which should shift nothing, yet its vacuum step lies 0.26 ± 0.05 V from that of the stack with no layer, for an unknown cause. So the zero of these shifts is unsure by about that much, and those from the blank were mostly more negative than the measured ones.", "threshold_shift_of_all_cells_V": {"mean": -0.966, "standard_error": 0.083, "cells": 127, "mean_from_the_stack_with_no_layer": -0.701}, "r2SCAN": {"vacuum_step_hafnia_less_silica_eV": -1.115, "slab_gap_eV": 4.157, "highest_filled_state_shares": {"O": 0.95, "Si": 0.01, "Hf": 0.03, "Na": 0.0, "Zr": 0.0}, "lowest_empty_state_shares": {"O": 0.39, "Si": 0.0, "Hf": 0.58, "Na": 0.01, "Zr": 0.02}, "threshold_shift_V": 0.139, "largest_force_left_eV_per_angstrom": 1.169, "dopants": {"Na": {"effective_coordination_number": 3.51, "oxygen_bond_angstrom": 2.371, "share_of_its_oxygens_on_Si": 0.56, "share_of_its_oxygens_on_Hf": 0.5}, "Zr": {"effective_coordination_number": 5.56, "oxygen_bond_angstrom": 2.109, "share_of_its_oxygens_on_Si": 0.19, "share_of_its_oxygens_on_Hf": 0.71}}, "Si_O_Si_bridges": 46, "oxygens_on_one_Si": 5, "O_O_bonds": 0}, "structure_from_the_learned_potentials": {"cell_angstrom": [10.5, 10.5, 29.0], "elements": "O O O O O O Si O Si Si Si O O O O O Si Si Si O O O O O O Si Si Si O O O Si O O O O Si O O O O Si O O O O Si Si O O Si Si O O Si O O O O O Si Si Si Si O O O Si O O O Si O O Hf O O Hf O Hf O O O Hf O Hf O O O O Hf O Hf Hf Hf Hf O O O O O O Hf O O O Hf O Hf O O O O Hf O O Hf Hf O O O Hf O O Hf O Hf O O O Hf Hf O O O Hf Hf O O O O Hf O O O O O O Na Na Zr O O O Na O Na O Zr Zr O Zr", "tags": "101110011011010001010010011000100001011110010000100011110011111001010101211122122221221112212111211211222111121122221212211221122111221221112221111111111111111111", "positions_angstrom": [[7.928, 2.704, 9.747], [5.072, 6.774, 6.594], [5.986, 4.134, 9.672], [7.591, 4.544, 11.651], [0.521, 8.272, 12.065], [7.881, 7.636, 6.257], [1.552, 8.604, 6.599], [5.841, 8.811, 10.858], [4.644, 5.016, 9.673], [4.148, 9.952, 6.432], [8.047, 0.457, 11.789], [5.108, 6.482, 10.236], [2.979, 3.093, 6.501], [3.205, 2.128, 12.465], [3.766, 5.393, 8.324], [9.77, 1.144, 8.688], [4.413, 2.364, 6.733], [5.739, 9.137, 12.484], [8.202, 1.289, 9.092], [3.633, 4.272, 10.752], [1.189, 4.68, 8.083], [5.832, 3.13, 6.425], [1.772, 0.067, 12.296], [2.469, 7.542, 7.464], [9.342, 5.638, 5.536], [0.633, 6.681, 11.806], [3.308, 0.554, 11.996], [9.357, 4.074, 5.982], [6.7, 7.83, 8.448], [0.802, 9.751, 7.463], [1.038, 6.417, 10.217], [0.252, 5.694, 8.944], [4.373, 0.968, 5.884], [9.897, 6.681, 7.943], [2.63, 5.498, 6.001], [7.716, 6.907, 10.579], [3.447, 0.871, 8.886], [7.908, 2.033, 12.052], [0.62, 9.856, 10.035], [5.575, 2.691, 11.674], [9.666, 5.997, 12.067], [7.42, 2.819, 6.704], [1.883, 1.278, 8.702], [4.33, 4.379, 13.272], [0.444, 3.66, 5.894], [4.423, 2.023, 8.321], [1.805, 4.212, 6.626], [0.62, 0.262, 8.702], [7.098, 10.057, 12.714], [3.784, 10.035, 8.024], [9.432, 7.019, 6.403], [6.34, 7.835, 6.871], [4.414, 10.134, 12.705], [9.512, 4.967, 9.747], [6.324, 7.54, 10.007], [1.408, 6.054, 13.068], [8.34, 2.939, 5.296], [7.462, 1.465, 7.638], [5.737, 7.887, 13.42], [3.68, 0.558, 10.429], [4.154, 3.368, 12.006], [8.589, 5.593, 10.925], [3.806, 4.302, 14.83], [3.541, 6.37, 7.049], [8.438, 3.956, 7.38], [7.831, 0.139, 10.172], [2.795, 9.296, 5.726], [6.934, 3.214, 10.917], [5.598, 9.187, 6.306], [9.645, 0.074, 12.146], [0.24, 7.899, 5.86], [0.498, 9.803, 11.635], [7.73, 3.181, 21.685], [3.914, 3.16, 18.13], [2.624, 6.615, 19.552], [8.866, 8.402, 19.98], [7.73, 10.182, 21.686], [3.892, 1.427, 22.183], [8.767, 6.547, 17.95], [1.226, 6.676, 23.278], [7.774, 1.429, 23.643], [10.258, 6.678, 21.884], [10.257, 3.178, 21.886], [7.597, 3.164, 19.525], [2.521, 4.927, 23.654], [1.226, 3.176, 23.278], [3.345, 8.481, 20.109], [9.623, 3.503, 14.664], [8.963, 1.501, 20.005], [7.773, 4.929, 23.641], [6.481, 3.176, 23.272], [6.336, 10.394, 17.798], [9.144, 4.928, 22.17], [2.432, 3.231, 19.55], [5.45, 4.513, 17.152], [7.416, 10.131, 19.662], [0.08, 1.427, 23.699], [3.684, 4.96, 20.078], [3.824, 10.262, 17.988], [5.334, 1.426, 23.704], [6.508, 8.547, 16.13], [6.298, 8.379, 19.485], [1.227, 10.176, 23.279], [0.08, 4.928, 23.7], [2.48, 6.68, 21.697], [6.387, 1.423, 19.882], [8.248, 2.853, 15.978], [8.857, 4.949, 20.007], [5.024, 1.446, 18.38], [10.256, 10.176, 21.887], [9.0, 3.318, 17.986], [3.753, 1.398, 20.03], [5.004, 10.177, 21.891], [6.48, 6.676, 23.272], [2.521, 1.43, 23.655], [5.333, 8.426, 23.703], [5.204, 8.418, 17.753], [9.144, 1.427, 22.171], [1.288, 1.457, 19.802], [2.479, 3.181, 21.695], [7.731, 6.681, 21.685], [7.386, 6.467, 19.499], [0.533, 5.607, 16.485], [2.521, 8.429, 23.652], [3.893, 8.426, 22.181], [0.836, 9.966, 18.33], [9.943, 8.444, 18.218], [5.334, 4.927, 23.703], [7.773, 8.428, 23.64], [6.536, 2.718, 17.655], [2.475, 10.27, 19.548], [10.264, 1.426, 18.407], [0.079, 8.426, 23.7], [5.005, 3.177, 21.891], [4.394, 5.573, 15.69], [6.481, 10.176, 23.273], [9.144, 8.427, 22.17], [0.836, 7.137, 18.718], [8.777, 10.238, 18.225], [6.356, 4.736, 19.322], [5.005, 6.676, 21.889], [3.892, 4.926, 22.182], [2.479, 10.183, 21.696], [3.608, 7.209, 17.873], [1.009, 3.079, 17.951], [4.568, 3.146, 15.683], [2.191, 4.205, 14.861], [9.14, 8.558, 16.333], [6.014, 5.866, 12.851], [2.562, 6.79, 15.931], [10.391, 4.975, 18.262], [7.26, 1.297, 15.293], [9.035, 6.321, 14.71], [7.198, 4.721, 16.073], [2.308, 2.421, 16.19], [6.189, 6.551, 17.677], [10.035, 2.242, 12.864], [9.536, 1.264, 16.467], [7.778, 6.847, 16.063], [0.207, 5.18, 14.556], [1.263, 4.907, 19.688], [7.837, 10.231, 16.311]]}, "structure_after_r2SCAN": {"cell_angstrom": [10.5, 10.5, 29.0], "elements": "O O O O O O Si O Si Si Si O O O O O Si Si Si O O O O O O Si Si Si O O O Si O O O O Si O O O O Si O O O O Si Si O O Si Si O O Si O O O O O Si Si Si Si O O O Si O O O Si O O Hf O O Hf O Hf O O O Hf O Hf O O O O Hf O Hf Hf Hf Hf O O O O O O Hf O O O Hf O Hf O O O O Hf O O Hf Hf O O O Hf O O Hf O Hf O O O Hf Hf O O O Hf Hf O O O O Hf O O O O O O Na Na Zr O O O Na O Na O Zr Zr O Zr", "tags": "101110011011010001010010011000100001011110010000100011110011111001010101211122122221221112212111211211222111121122221212211221122111221221112221111111111111111111", "positions_angstrom": [[7.878, 2.693, 9.753], [5.072, 6.774, 6.594], [5.963, 4.138, 9.679], [7.613, 4.566, 11.638], [0.04, 8.409, 11.854], [7.881, 7.636, 6.257], [1.552, 8.604, 6.599], [5.998, 8.745, 10.981], [4.625, 5.025, 9.678], [4.148, 9.952, 6.432], [8.14, 0.562, 11.796], [5.133, 6.486, 10.241], [2.979, 3.093, 6.501], [3.15, 2.018, 12.342], [3.766, 5.393, 8.324], [9.77, 1.144, 8.688], [4.413, 2.364, 6.733], [5.913, 9.198, 12.552], [8.202, 1.289, 9.092], [3.585, 4.262, 10.716], [1.189, 4.68, 8.083], [5.832, 3.13, 6.425], [1.915, -0.227, 12.325], [2.469, 7.542, 7.464], [9.342, 5.638, 5.536], [0.606, 6.916, 11.674], [3.372, 0.441, 11.969], [9.357, 4.074, 5.982], [6.7, 7.83, 8.448], [0.802, 9.751, 7.463], [1.039, 6.543, 10.135], [0.252, 5.694, 8.944], [4.373, 0.968, 5.884], [9.897, 6.681, 7.943], [2.63, 5.498, 6.001], [7.805, 6.895, 10.531], [3.447, 0.871, 8.886], [7.822, 2.101, 12.034], [0.702, 9.928, 10.051], [5.54, 2.806, 11.758], [9.798, 5.937, 12.012], [7.42, 2.819, 6.704], [1.883, 1.278, 8.702], [3.97, 4.312, 13.282], [0.444, 3.66, 5.894], [4.423, 2.023, 8.321], [1.805, 4.212, 6.626], [0.62, 0.262, 8.702], [7.262, 10.125, 12.803], [3.784, 10.035, 8.024], [9.432, 7.019, 6.403], [6.34, 7.835, 6.871], [4.562, 10.136, 12.725], [9.553, 4.926, 9.752], [6.387, 7.502, 10.016], [1.463, 6.668, 13.0], [8.34, 2.939, 5.296], [7.462, 1.465, 7.638], [5.988, 7.96, 13.558], [3.734, 0.448, 10.403], [4.045, 3.342, 11.993], [8.632, 5.576, 10.917], [3.069, 4.348, 14.697], [3.541, 6.37, 7.049], [8.438, 3.956, 7.38], [7.881, 0.147, 10.209], [2.795, 9.296, 5.726], [6.874, 3.271, 10.904], [5.598, 9.187, 6.306], [9.778, 0.391, 12.12], [0.24, 7.899, 5.86], [0.486, 9.91, 11.629], [7.207, 4.378, 21.158], [3.552, 4.537, 17.768], [2.125, 7.806, 18.995], [8.368, 9.504, 19.441], [7.206, 11.379, 21.158], [3.368, 2.624, 21.655], [8.327, 7.685, 17.375], [0.703, 7.873, 22.75], [7.251, 2.626, 23.115], [9.735, 7.875, 21.356], [9.734, 4.375, 21.358], [7.024, 4.344, 19.044], [1.998, 6.124, 23.126], [0.703, 4.373, 22.75], [2.849, 9.656, 19.548], [9.041, 4.508, 14.258], [8.389, 2.678, 19.512], [7.25, 6.126, 23.113], [5.958, 4.373, 22.745], [5.746, 11.597, 17.272], [8.62, 6.124, 21.642], [1.942, 4.4, 19.022], [5.026, 5.826, 16.884], [6.813, 11.401, 19.141], [-0.443, 2.624, 23.171], [3.176, 6.203, 19.593], [3.208, 11.365, 17.424], [4.811, 2.623, 23.176], [5.928, 9.787, 15.604], [5.792, 9.574, 18.936], [0.704, 11.373, 22.751], [-0.444, 6.125, 23.172], [1.957, 7.877, 21.169], [5.83, 2.668, 19.263], [7.712, 4.006, 15.588], [8.39, 6.158, 19.518], [4.362, 2.657, 17.584], [9.733, 11.373, 21.359], [8.482, 4.49, 17.534], [3.192, 2.571, 19.399], [4.481, 11.374, 21.363], [5.957, 7.872, 22.744], [1.998, 2.627, 23.127], [4.81, 9.622, 23.176], [4.691, 9.623, 17.224], [8.621, 2.624, 21.643], [0.724, 2.605, 19.375], [1.956, 4.378, 21.167], [7.208, 7.878, 21.158], [7.011, 7.739, 18.973], [0.348, 6.535, 16.09], [1.998, 9.626, 23.124], [3.37, 9.623, 21.653], [0.282, 11.184, 17.776], [9.41, 9.602, 17.642], [4.81, 6.123, 23.176], [7.25, 9.625, 23.112], [5.99, 4.02, 17.128], [1.941, 11.45, 19.019], [9.731, 2.599, 17.978], [-0.444, 9.622, 23.172], [4.481, 4.374, 21.363], [3.631, 5.731, 15.34], [5.958, 11.372, 22.745], [8.621, 9.624, 21.642], [0.327, 8.328, 18.181], [8.193, 11.37, 17.728], [5.914, 6.018, 18.886], [4.482, 7.873, 21.361], [3.368, 6.123, 21.654], [1.956, 11.38, 21.168], [3.194, 8.235, 17.271], [0.518, 4.169, 17.496], [3.539, 3.061, 15.577], [1.479, 4.28, 14.42], [8.583, 9.721, 15.766], [5.843, 5.754, 13.212], [2.339, 7.558, 15.259], [9.909, 6.152, 17.801], [6.676, 2.508, 14.868], [8.83, 7.299, 14.39], [6.6, 5.864, 15.443], [1.226, 2.34, 15.646], [5.766, 7.747, 17.079], [9.734, 3.046, 12.72], [9.035, 2.398, 16.007], [7.287, 7.961, 15.306], [-0.117, 5.939, 14.28], [0.765, 6.083, 19.203], [7.274, 11.382, 15.806]]}, "run_times": ["melt and quench of 2 cells with the learned potential PET-MAD, 64 runs (162 atoms): 2,088 to 6,656 s each on 4 vCPUs (AMD EPYC, Intel Xeon).", "r²SCAN relaxation, 127 runs (162 atoms): 109 to 982 s each on 16 vCPUs (AMD EPYC, Intel Xeon).", "HSE06 single point, 4 runs (162 atoms): 477 to 1,001 s each on 16 vCPUs (AMD EPYC, Intel Xeon)."]}